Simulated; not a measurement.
{"material": "amorphous SiO₂/largely crystalline HfO₂ with an oxide layer of 75% Ge and 25% Th", "family": "dipole layers between amorphous silica and largely crystalline hafnia", "design": {"dopant": "Ge", "codopant": "Th", "share": 25}, "added_cations_1e14_per_cm2": {"Ge": 5.44, "Th": 1.81}, "method": "Learned potentials made this structure. NEP89 quenched the two films, and PET-MAD relaxed them, and then, with every mass set to 25 u, melted the middle of the stack at 5000 K, held it at 3200 K for 4.5 ps, cooled it to 1400 K in 9 ps and then to 100 K, and relaxed it. r²SCAN at 500 eV (PAW, Γ point, dipole correction) then relaxed it for up to 12 steps, towards 0.12 eV/Å. Atoms tagged 0 stayed where the potentials put them, and those tagged 2 moved as one body. The undoped stacks' and crystalline oxides' values were calculated beforehand in the DFT code, with the same PAW files. A threshold shift is the vacuum step of a blank, which is the same stack with a layer of HfO₂, less this stack's.", "check_against_measurements": "This method missed its check: for six elements, differences between mean shifts were 0.32 V off, where 0.25 was allowed and predicting no change gives 0.44. That supports a large change's direction, and not its size. The other quantities are unchecked. No measured shift was compared for Ge. No measured shift was compared for Th.", "limits": "There is no silicon channel, gate metal or fixed charge, and the layer was put at the interface by hand. The potentials have no explicit long-range electrostatics. PET-MAD's energies favour large dipoles more than r²SCAN's do, so it probably exaggerates differences between layers. The slab's free faces can set its gap. The melt's height is fixed by an assumed volume for each oxide, which the added thickness mostly repeats.", "note": "This is one small glass. Its step scatters from glass to glass by 0.6 to 1.2 V, depending on the layer, so only the mean of many is a prediction. A state's shares are as the DFT code divides it among the atoms, and another division would give other shares.", "zero_of_the_shifts": "The blank only adds HfO₂ to HfO₂, which should shift nothing, yet its vacuum step lies 0.26 ± 0.05 V from that of the stack with no layer, for an unknown cause. So the zero of these shifts is unsure by about that much, and those from the blank were mostly more negative than the measured ones. This layer's mean shift is negative from the blank and positive from the stack with no layer, so the calculation doesn't show which way it moves a threshold.", "threshold_shift_of_all_cells_V": {"mean": -0.106, "standard_error": 0.07, "cells": 124, "mean_from_the_stack_with_no_layer": 0.166}, "r2SCAN": {"vacuum_step_hafnia_less_silica_eV": -1.903, "slab_gap_eV": 4.34, "highest_filled_state_shares": {"Si": 0.0, "O": 0.95, "Hf": 0.04, "Ge": 0.0, "Th": 0.0}, "lowest_empty_state_shares": {"Si": 0.03, "O": 0.57, "Hf": 0.1, "Ge": 0.25, "Th": 0.05}, "threshold_shift_V": 0.209, "largest_force_left_eV_per_angstrom": 0.188, "dopants": {"Ge": {"effective_coordination_number": 4.36, "oxygen_bond_angstrom": 1.793, "share_of_its_oxygens_on_Si": 0.26, "share_of_its_oxygens_on_Hf": 0.65}, "Th": {"effective_coordination_number": 5.71, "oxygen_bond_angstrom": 2.361, "share_of_its_oxygens_on_Si": 0.46, "share_of_its_oxygens_on_Hf": 0.62}}, "Si_O_Si_bridges": 43, "oxygens_on_one_Si": 11, "O_O_bonds": 0}, "structure_from_the_learned_potentials": {"cell_angstrom": [10.5, 10.5, 29.0], "elements": "Si O O O O O Si O O O O O Si Si O Si O O O Si O O O Si O Si Si Si O O Si Si O Si Si Si O O O Si Si O Si O O Si O O O O O Si O Si O O O O Si O Si O Si O O O O O O O O O O O O O O O Hf Hf O O O O O Hf Hf Hf Hf O O O O O O O Hf O Hf Hf O Hf O Hf Hf O O O O O Hf O O O O O O Hf O O O Hf O O Hf Hf O Hf O O Hf O Hf Hf O Hf O O O O O O Hf Hf O O Ge O Ge O Th O Ge O Th O O Ge O Ge Ge O O O O O O O", "tags": "110111110011111110000100100001110110001000001000001010101010001011100111111222121221212111212211212222212221112112122112121111122212212211122211111111111111111111111111", "positions_angstrom": [[9.327, 1.525, 11.569], [6.781, 4.46, 16.379], [5.498, 1.942, 7.755], [5.632, 8.257, 12.019], [5.549, 3.045, 14.764], [3.81, 8.007, 9.845], [2.651, 6.944, 9.383], [0.45, 9.091, 12.277], [8.62, 5.064, 6.656], [3.021, 6.167, 7.962], [4.448, 0.755, 14.723], [4.599, 5.536, 15.473], [5.136, 8.688, 10.53], [5.94, 4.635, 14.994], [4.463, 6.038, 12.468], [9.377, 8.938, 12.075], [6.9, 6.246, 11.436], [2.45, 4.68, 5.753], [6.457, 4.384, 7.985], [3.416, 8.642, 6.217], [3.221, 0.674, 7.395], [8.297, 5.858, 9.24], [1.993, 8.897, 7.013], [6.089, 3.212, 6.933], [2.791, 8.043, 12.466], [8.752, 9.887, 7.278], [2.376, 6.126, 6.447], [6.188, 8.374, 7.768], [5.011, 3.895, 5.93], [3.646, 1.736, 9.869], [2.923, 6.43, 12.224], [3.896, 0.883, 11.224], [9.232, 0.253, 5.978], [8.381, 6.214, 10.839], [1.971, 9.411, 12.708], [0.744, 7.982, 7.539], [3.233, 3.182, 7.748], [9.786, 8.64, 7.45], [1.193, 7.635, 9.073], [7.53, 5.58, 7.772], [8.826, 3.444, 6.557], [0.48, 1.343, 7.596], [0.002, 1.269, 6.036], [3.533, 9.895, 5.186], [2.472, 6.024, 10.701], [3.462, 3.5, 6.149], [7.404, 2.807, 6.086], [4.726, 8.61, 7.15], [8.807, 0.345, 8.597], [3.287, 2.171, 5.242], [6.513, 5.138, 13.601], [3.953, 1.818, 8.297], [8.861, 10.459, 11.725], [2.821, 0.724, 5.789], [4.562, 1.82, 12.387], [9.991, 2.781, 5.629], [6.099, 0.02, 17.753], [9.069, 2.975, 8.099], [5.977, 6.578, 12.757], [6.768, 6.92, 7.35], [9.789, 1.638, 8.656], [0.836, 6.633, 6.609], [4.377, 2.21, 13.958], [7.237, 9.408, 7.104], [2.572, 0.124, 11.78], [10.179, 1.747, 10.199], [8.001, 2.522, 11.734], [3.229, 7.18, 5.536], [1.272, 0.677, 5.275], [9.232, 5.139, 11.801], [8.52, 8.625, 13.473], [6.258, 8.509, 9.373], [7.753, 8.822, 16.049], [9.235, 4.294, 17.436], [9.121, 1.839, 20.205], [9.969, 5.378, 23.764], [1.912, 5.384, 23.804], [7.48, 3.636, 21.996], [5.012, 0.135, 19.597], [0.764, 0.128, 23.384], [7.203, 0.807, 15.156], [10.006, 3.627, 21.807], [1.913, 8.877, 23.804], [8.545, 6.21, 15.592], [4.713, 5.39, 23.745], [2.784, 2.396, 18.12], [3.344, 8.882, 22.269], [9.798, 3.651, 19.513], [2.507, 4.775, 15.021], [3.659, 8.952, 20.166], [4.715, 1.889, 23.747], [4.515, 8.809, 15.828], [10.006, 7.13, 21.808], [4.755, 7.134, 21.787], [1.252, 7.743, 19.6], [0.518, 6.573, 17.519], [8.597, 5.385, 22.292], [8.445, 7.206, 18.263], [8.596, 1.885, 22.291], [0.764, 7.13, 23.386], [7.482, 7.137, 21.996], [6.005, 0.138, 23.379], [4.714, 8.887, 23.743], [2.109, 9.344, 18.915], [0.765, 3.629, 23.386], [2.226, 0.13, 21.986], [4.754, 3.633, 21.791], [4.913, 2.767, 17.954], [8.72, 0.188, 18.187], [3.451, 5.564, 20.117], [6.006, 3.636, 23.379], [6.146, 8.781, 19.645], [8.969, 9.007, 20.074], [7.154, 5.387, 23.808], [3.492, 0.191, 18.113], [2.228, 3.633, 21.989], [9.969, 8.886, 23.763], [2.085, 5.655, 18.652], [6.258, 7.44, 14.173], [1.915, 1.879, 23.803], [5.983, 5.402, 19.59], [6.006, 7.137, 23.376], [3.473, 7.235, 18.069], [8.642, 5.383, 20.086], [4.896, 7.109, 19.63], [7.378, 5.438, 18.103], [2.216, 1.615, 16.422], [3.345, 1.882, 22.272], [7.156, 1.889, 23.814], [7.478, 0.139, 21.997], [5.556, 3.27, 19.83], [7.153, 8.888, 23.809], [3.344, 5.384, 22.271], [7.522, 9.065, 18.131], [2.225, 7.132, 21.984], [8.596, 8.888, 22.29], [1.653, 9.126, 16.936], [6.34, 1.514, 20.077], [1.047, 2.977, 18.906], [4.753, 0.135, 21.79], [9.973, 1.879, 23.76], [10.004, 0.126, 21.805], [9.912, 7.013, 19.679], [2.979, 10.411, 15.887], [10.223, 2.349, 12.683], [9.05, 7.72, 11.058], [4.41, 7.147, 16.441], [8.698, 3.703, 14.5], [8.966, 3.664, 12.741], [5.889, 6.994, 17.54], [6.936, 1.966, 16.949], [3.707, 1.941, 20.076], [9.635, 0.203, 19.772], [0.614, 4.761, 15.372], [6.214, 9.612, 14.238], [0.025, 8.042, 15.032], [0.814, 0.186, 19.368], [8.794, 7.837, 15.059], [2.734, 4.358, 17.286], [1.137, 7.586, 16.26], [9.464, 4.71, 15.732], [2.071, 5.613, 13.29], [7.407, 3.459, 18.805], [2.624, 6.855, 15.689], [2.059, 9.86, 14.247], [3.074, 3.083, 14.198], [4.972, 10.284, 10.757], [0.546, 5.288, 19.839]]}, "structure_after_r2SCAN": {"cell_angstrom": [10.5, 10.5, 29.0], "elements": "Si O O O O O Si O O O O O Si Si O Si O O O Si O O O Si O Si Si Si O O Si Si O Si Si Si O O O Si Si O Si O O Si O O O O O Si O Si O O O O Si O Si O Si O O O O O O O O O O O O O O O Hf Hf O O O O O Hf Hf Hf Hf O O O O O O O Hf O Hf Hf O Hf O Hf Hf O O O O O Hf O O O O O O Hf O O O Hf O O Hf Hf O Hf O O Hf O Hf Hf O Hf O O O O O O Hf Hf O O Ge O Ge O Th O Ge O Th O O Ge O Ge Ge O O O O O O O", "tags": "110111110011111110000100100001110110001000001000001010101010001011100111111222121221212111212211212222212221112112122112121111122212212211122211111111111111111111111111", "positions_angstrom": [[9.09, 1.501, 11.453], [6.254, 4.262, 16.202], [5.498, 1.942, 7.755], [5.484, 8.111, 11.99], [5.084, 2.86, 14.616], [3.74, 7.916, 9.841], [2.587, 6.88, 9.357], [0.104, 9.098, 11.946], [8.62, 5.064, 6.656], [3.021, 6.167, 7.962], [4.025, 0.573, 14.732], [4.118, 5.352, 15.184], [5.058, 8.583, 10.492], [5.465, 4.439, 14.803], [4.196, 6.046, 12.467], [9.011, 8.975, 11.966], [6.599, 6.021, 11.234], [2.45, 4.68, 5.753], [6.457, 4.384, 7.985], [3.416, 8.642, 6.217], [3.221, 0.674, 7.395], [8.283, 5.809, 9.23], [1.993, 8.897, 7.013], [6.089, 3.212, 6.933], [2.37, 7.866, 12.289], [8.752, 9.887, 7.278], [2.376, 6.126, 6.447], [6.188, 8.374, 7.768], [5.011, 3.895, 5.93], [3.603, 1.687, 9.849], [2.65, 6.271, 12.107], [3.716, 0.709, 11.117], [9.232, 0.253, 5.978], [8.15, 6.132, 10.814], [1.616, 9.277, 12.416], [0.744, 7.982, 7.539], [3.233, 3.182, 7.748], [9.786, 8.64, 7.45], [1.159, 7.627, 9.074], [7.53, 5.58, 7.772], [8.826, 3.444, 6.557], [0.48, 1.343, 7.596], [0.002, 1.269, 6.036], [3.533, 9.895, 5.186], [2.382, 5.843, 10.56], [3.462, 3.5, 6.149], [7.404, 2.807, 6.086], [4.726, 8.61, 7.15], [8.807, 0.345, 8.597], [3.287, 2.171, 5.242], [6.123, 4.897, 13.427], [3.953, 1.818, 8.297], [8.532, 10.474, 11.51], [2.821, 0.724, 5.789], [4.314, 1.536, 12.378], [9.991, 2.781, 5.629], [5.569, -0.18, 17.467], [9.069, 2.975, 8.099], [5.777, 6.381, 12.602], [6.768, 6.92, 7.35], [9.789, 1.638, 8.656], [0.836, 6.633, 6.609], [3.939, 1.973, 13.886], [7.237, 9.408, 7.104], [2.363, -0.083, 11.501], [10.12, 1.748, 10.212], [7.772, 2.526, 11.492], [3.229, 7.18, 5.536], [1.272, 0.677, 5.275], [8.938, 5.127, 11.894], [8.223, 8.817, 13.392], [6.219, 8.461, 9.377], [7.27, 8.628, 15.855], [8.745, 3.966, 17.268], [8.614, 1.679, 19.898], [9.368, 5.176, 23.466], [1.31, 5.181, 23.506], [6.878, 3.433, 21.698], [4.465, -0.089, 19.306], [0.162, -0.074, 23.086], [6.804, 0.693, 14.925], [9.405, 3.425, 21.509], [1.312, 8.675, 23.506], [8.075, 5.998, 15.679], [4.112, 5.187, 23.447], [2.283, 2.136, 17.809], [2.743, 8.68, 21.971], [9.316, 3.518, 19.298], [2.011, 4.496, 14.792], [3.066, 8.761, 19.86], [4.114, 1.687, 23.449], [4.013, 8.502, 15.496], [9.404, 6.927, 21.51], [4.153, 6.932, 21.489], [0.573, 7.758, 19.434], [0.008, 6.328, 17.365], [7.996, 5.183, 21.994], [7.851, 7.039, 18.075], [7.995, 1.683, 21.993], [0.163, 6.928, 23.088], [6.881, 6.935, 21.698], [5.403, -0.065, 23.081], [4.112, 8.685, 23.445], [1.522, 9.169, 18.599], [0.164, 3.427, 23.088], [1.624, -0.073, 21.688], [4.152, 3.43, 21.493], [4.348, 2.526, 17.686], [8.174, 0.045, 17.897], [2.877, 5.302, 19.824], [5.405, 3.434, 23.081], [5.557, 8.575, 19.364], [8.392, 8.87, 19.777], [6.552, 5.185, 23.51], [2.972, -0.034, 17.807], [1.627, 3.43, 21.691], [9.368, 8.684, 23.465], [1.5, 5.212, 18.382], [6.44, 7.192, 13.952], [1.314, 1.677, 23.505], [5.418, 5.223, 19.365], [5.405, 6.935, 23.078], [2.846, 6.958, 17.814], [8.087, 5.151, 19.797], [4.292, 6.901, 19.332], [6.823, 5.272, 17.881], [1.576, 1.327, 16.178], [2.744, 1.68, 21.974], [6.555, 1.686, 23.516], [6.877, -0.063, 21.699], [4.964, 3.093, 19.55], [6.552, 8.686, 23.511], [2.743, 5.182, 21.973], [6.994, 8.896, 17.883], [1.624, 6.93, 21.686], [7.995, 8.686, 21.992], [1.083, 8.844, 16.623], [5.752, 1.324, 19.805], [0.706, 3.136, 18.636], [4.151, -0.067, 21.492], [9.372, 1.677, 23.462], [9.403, -0.076, 21.506], [9.366, 6.841, 19.406], [2.438, 10.166, 15.646], [9.873, 2.264, 12.687], [8.66, 7.668, 11.072], [3.802, 6.894, 16.208], [8.186, 3.508, 14.393], [8.62, 3.57, 12.674], [5.29, 6.759, 17.305], [6.487, 1.794, 16.783], [3.102, 1.723, 19.789], [9.114, 0.038, 19.465], [0.103, 4.578, 15.112], [5.844, 9.524, 14.12], [-0.579, 7.589, 14.728], [0.29, 0.13, 18.996], [8.119, 7.522, 14.742], [2.306, 4.08, 16.916], [0.541, 7.272, 15.987], [8.981, 4.505, 15.606], [1.77, 5.348, 13.045], [6.788, 3.28, 18.566], [2.061, 6.582, 15.435], [1.638, 9.757, 13.941], [2.587, 2.78, 13.998], [4.87, 10.166, 10.732], [0.001, 5.171, 19.705]]}, "run_times": ["melt and quench of 2 cells with the learned potential PET-MAD, 64 runs (168 atoms): 2,076 to 5,942 s each on 4 vCPUs (AMD EPYC, Intel Xeon).", "r²SCAN relaxation, 127 runs (168 atoms): 163 to 1,431 s each on 16 vCPUs (AMD EPYC, Intel Xeon).", "HSE06 single point, 4 runs (168 atoms): 518 to 877 s each on 16 vCPUs (AMD EPYC, Intel Xeon)."]}